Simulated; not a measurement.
{"formula": "Ti4Nb3", "space_group": "I4/mmm", "property": "magnetic moments under pressure", "method": {"name": "r²SCAN, from cells of slightly less and more volume with the shape and atoms relaxed, at 0 K", "program": "dft", "known_error": "In our tests of r²SCAN on three strongly magnetic metals, the net moment's fall with pressure was within 12% of the measured one in two of them, but three times too small in YFe₂, and in 29 crystals whose d ln m/d ln V was 1 or more, another meta-GGA found no magnetic order in half, and typically differed by a factor of two in the rest."}, "notes": ["The remaining notes are on the crystal's structure and ground state.", "r²SCAN can give a metal moments that are too large, or that the real one lacks, and can choose the wrong order."], "caution": "The crystal's structure or ground state is in some doubt; see the notes after the results.", "structure": {"cell": {"a": 3.291, "c": 22.861}, "sites": [["Ti", "4e", 0, 0, 0.1444], ["Ti", "4e", 0, 0, 0.4311], ["Nb", "2a", 0, 0, 0], ["Nb", "4e", 0, 0, 0.2838]], "relaxed_in": "r²SCAN", "starting_structure": "a calculated one from the Alexandria database"}, "values": {"log_moment_slope_with_log_volume": 1.98, "hydrostatic_bulk_modulus_GPa": 126}, "ground_state": {"method": "r²SCAN", "program": "dft", "energy_above_hull_meV_per_atom": 48, "magnetic_order": "antiferromagnetic"}, "notes_on_the_results": {"notes": ["With 2% less and more volume (steps of 0.02 in ln V), and the shape and atoms relaxed, in the same magnetic order, the pressure changes by +2.61 and −2.42 GPa, which is a bulk modulus of 126 GPa. Each 1% of volume changes a by 0.30% and c by 0.40%.", "The integral of the spin density's size, which is 0.52 μB per atom, changes by −4.03% when squeezed and by +3.91% when stretched, so d ln m/d ln V is 1.98.", "The remaining notes are on the crystal's structure and ground state.", "In its magnetic order, a distortion strains the crystal by up to 0.2%, which is averaged out in the structure that is given."]}, "run_times": {"this_property": ["r²SCAN relaxation in a fixed cell, 8 runs (14 atoms, 432 k-points, spin-polarised): from 20 s (1 step) to 1.8 min (3 steps) on 16 vCPUs, summing to 9.3 min."]}}